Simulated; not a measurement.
{"formula": "Sc2Rh5BeB2", "space_group": "P4/mbm", "property": "optical response and colour of a metal", "method": {"name": "r²SCAN", "program": "dft", "known_error": "In our tests on 21 metals, its reflectance near 633 nm missed the measured one by 4 percentage points in the median, but by 19 to 28 in copper, TiN and AuAl₂, and in an earlier test by 38 in VN."}, "notes": ["The spectrum is that of independent particles, without local fields or spin–orbit coupling. The free electrons' damping isn't calculated, but taken as 0.1 eV. The transitions between bands are smeared by 0.1 eV, and their lifetimes, which would smooth peaks and dips, are left out.", "A reflectance is a flat surface's at normal incidence, and the colour is that of its mirror reflection in daylight. They and ε are means over polarisations. The film is free-standing and has that mean ε, and the sunlight is AM1.5G. The sphere is far smaller than the wavelength, and a value for a range is a mean over photon energy.", "The lowest plasmon is taken as the first energy at which ε₁ rises through zero with an ε₂ under 2, or under 5 if that zero is sharp. The strongest peak of energy loss can lie far higher. Over 8 eV ε₁ often grazes zero, so the plasmon can be many eV wide, and another zero could have counted. Its energy hasn't been tested against measurement."], "values": {"unscreened_plasma_energy_of_free_electrons_eV": 3.29, "least_unscreened_plasma_energy_over_polarisations_eV": 3.05, "polarisation_of_plasmon_and_onset": "along c", "lowest_plasmon_eV": 9.3, "interband_onset_eV": null, "reflectance_percent": {"450 nm": 46, "550 nm": 49, "633 nm": 49, "650 nm": 49}, "permittivity_at_633_nm": {"ε1": 5.4, "ε2": 19}, "interband_ε2": {"0.5 eV": 34, "0.75 eV": 18, "1 eV": 24, "1.25 eV": 23, "1.5 eV": 21, "2 eV": 19, "3 eV": 15, "5 eV": 11}, "colour_CIELAB": {"L*": 75, "a*": -1, "b*": 2, "C*": 3}, "sunlight_absorbed_by_an_opaque_piece_percent": 48, "daylight_through_a_10_nm_film_percent": 24, "width_of_hyperbolic_range_eV": 0.0, "absorption_of_a_small_sphere_in_water_um2_per_um3": {"400 to 700 nm": 13, "700 to 1350 nm": 5.5}, "mean_interband_ε2_from_800_to_2500_nm": 22}, "structure": {"cell": {"a": 9.167, "c": 2.976}, "sites": [["Sc", "4g", 0.1753, 0.6753, 0], ["Rh", "2c", 0, 0.5, 0.5], ["Rh", "8j", 0.069, 0.2099, 0.5], ["Be", "2a", 0, 0, 0], ["B", "4g", 0.372, 0.872, 0]], "relaxed_in": "r²SCAN", "starting_structure": "a calculated one from the Materials Cloud three-dimensional crystals database, as copied in the data set Massive Atomic Diversity"}, "ground_state": {"method": "r²SCAN", "program": "dft", "energy_above_hull_meV_per_atom": 0, "magnetic_order": "none"}, "notes_on_the_results": {"notes": ["The free electrons' plasma energy is 3.29 eV (3.1 across c and 3.7 along c). The plasmon is given for light polarised along c, where the crystal conducts best. That polarisation's ε₁ first rises through zero at 1.27 eV, but with an ε₂ of 19 that is too damped to count as a plasmon. The lowest zero that is sharp, or has little loss, is the plasmon at 9.30 eV.", "Up to 8 eV, the mean ε₂ of the transitions between bands has a local peak of 24 at 1.1 eV. For light polarised along c, the ε₂ of the transitions between bands is already over 1 at 0.3 eV, the lowest energy that is looked at, so no onset is given. A clear window, in which it stays under 1 just above the plasmon, is looked for only where the plasmon lies under 5 eV.", "At 633 nm, depending on the polarisation, it reflects 51% across c and 44% along c, a contrast of 7 points.", "The absorption of a small sphere of it in water has no strong, clear peak between 0.5 and 5 eV, but rises to 47 μm² per μm³ by 5 eV. The sphere's plasmon needs ε₁ near −3.5 and a small ε₂.", "From 0.80 eV to 1.27 eV, ε₁ is negative for one polarisation and positive for another, and that is the widest of several such stretches. But to count as hyperbolic it has to be larger in size than ε₂ in both, and no such range is 0.05 eV wide. Within that stretch it comes nearest at 0.87 eV, where ε is 7.0 + 20i across c and −8.2 + 25i along c."]}, "run_times": {"this_property": ["r²SCAN single point with independent-particle optics (20 atoms, 256 k-points, 150 empty bands, k·p interpolation between the k-points): 50 min on 4 vCPUs (AMD EPYC)."]}}